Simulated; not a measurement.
{"formula": "Ru4Si3", "space_group": "Pnma", "property": "surface energy and work function", "of": {"face": "(0 1 7)", "termination": "Ru4Si3, with Ru4Si3 at 2.09 Å beneath it as cut"}, "method": {"name": "r²SCAN on a slab", "program": "dft", "known_error": "In our r²SCAN tests, work functions were 0.2 eV too low on average and up to 0.7 (37 faces of 16 crystals), and five elements' mean surface energies within 21% of measurement; compounds' are untested."}, "notes": ["The surface stress is rough: in our test on one face of a metal, it went from 0.8 to 1.9 N/m with the mesh and the thickness.", "The cut breaks 30.6 Ru–Si (2.39 to 2.95 Å) and 20.0 Ru–Ru (2.81 to 2.91 Å) bonds per nm², for the two new faces together.", "The slab is bare and stoichiometric. A learned potential (PET-OMat) chose its cut and starting positions, from which r²SCAN relaxed it. A reconstruction may have been missed, and no other thickness was tried."], "structure": {"cell": {"a": 5.177, "b": 4.008, "c": 17.13}, "sites": [["Ru", "4c", 0.0094, 0.25, 0.1067], ["Ru", "4c", 0.1733, 0.25, 0.5294], ["Ru", "4c", 0.3414, 0.25, 0.8361], ["Ru", "4c", 0.346, 0.25, 0.2358], ["Si", "4c", 0.0043, 0.25, 0.3965], ["Si", "4c", 0.1506, 0.25, 0.9664], ["Si", "4c", 0.377, 0.25, 0.69]], "relaxed_in": "r²SCAN", "starting_structure": "a calculated one from the Materials Project", "slab": {"atoms": 140, "thickness_A": 10.4, "surface_cell": {"a": 5.18, "b": 32.87, "gamma": 90.0}}}, "values": {"surface_energy_J_per_m2": 2.11, "work_function_eV": 4.86, "tensile_surface_stress_averaged_over_directions_N_per_m": 4.3, "outer_atoms_move_out_from_slab_middle_A": {"Ru": {"least": -0.24, "greatest": 0.07}, "Si": {"least": -0.1, "greatest": 0.04}}}, "ground_state": {"method": "r²SCAN", "program": "dft", "energy_above_hull_meV_per_atom": 11, "magnetic_order": "none"}, "run_times": {"this_property": ["The learned potential PET-OMat, first guess at the structure, which DFT may not use (28 atoms): 10 s on 4 vCPUs (AMD EPYC).", "The learned potential PET-OMat, screening and relaxations of candidate slabs, 4 runs: from 80 s (at most 112 atoms, 1 face) to 4.2 min (at most 112 atoms, 12 faces) on 16 vCPUs (AMD EPYC), summing to 8.4 min.", "r²SCAN relaxation in a fixed cell, 4 runs (cell with vacuum): from 25 s (28 atoms, 63 k-points, 6 steps) to 4.9 min (140 atoms, 14 k-points, 7 steps) on 16 vCPUs (AMD EPYC), summing to 11 min.", "r²SCAN single point, 7 runs: from 37 s (28 atoms, 154 k-points, cell with vacuum) to 3.5 min (140 atoms, 22 k-points, cell with vacuum) on 16 vCPUs (AMD EPYC), summing to 10 min.", "Together these used 8.0 vCPU-hours.", "These runs were for 4 cuts of its faces together."]}}